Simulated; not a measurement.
{"formula": "Ba2NiTeO6", "space_group": "R-3m", "property": "Bader charges", "method": {"name": "r²SCAN+U (U = 2.4 eV on Ni), with Bader's analysis of the density", "program": "our DFT code", "known_error": "In our tests on over 100 crystals, our DFT code's and VASP's mean charges of an element differed by 0.01 e in the median, and by about 0.3 e at most, in perchlorates, where our DFT code's match a calculation with all the electrons."}, "notes": ["Sites are numbered by element in the order of the structure's list, and are given only where an element's atoms differ by 0.05 e or more.", "A Bader charge is not an oxidation state: in a salt it's usually smaller, and in an alloy it also counts how the atoms share the space.", "Our own script averages the atoms' charges, and gives any maximum of the density on a bond between two like atoms of a non-metal or metalloid to those atoms.", "The values leave out spin–orbit coupling.", "The remaining notes are on the crystal's structure and ground state.", "In our tests on oxides of divalent Mn or Ni, the gap in r²SCAN with a U was mostly too narrow, by up to 1.8 eV.", "r²SCAN+U can choose the wrong magnetic order, or give one to a crystal that really has none."], "structure": {"cell": {"a": 5.815, "c": 28.67}, "sites": [["Ba", "6c", 0, 0, 0.1261], ["Ba", "6c", 0, 0, 0.2841], ["Ni", "6c", 0, 0, 0.4062], ["Te", "3a", 0, 0, 0], ["Te", "3b", 0, 0, 0.5], ["O", "18h", 0.1523, 0.8477, 0.4591], ["O", "18h", 0.1557, 0.8443, 0.0391]], "relaxed_in": "r²SCAN+U (U = 2.4 eV on Ni)", "starting_structure": "a measured one from the Crystallography Open Database"}, "values": {"mean_charges_e": {"Ba": 1.63, "Ni": 1.33, "Te": 3.39, "O": -1.33}, "charges_of_unlike_sites_e": {"Te1": 3.44, "Te2": 3.34}, "mean_basin_volumes_Å3": {"Ba": 22.3, "Ni": 8.8, "Te": 8.2, "O": 13.0}}, "ground_state": {"method": "r²SCAN+U", "program": "our DFT code", "energy_above_hull_meV_per_atom": 0, "magnetic_order": "antiferromagnetic"}, "run_times": {"this_property": ["Our DFT code, r²SCAN+U single point with Bader charges (40 atoms, 100 k-points, spin-polarised): 74 s on 16 vCPUs (AMD EPYC)."]}}